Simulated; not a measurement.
{"formula": "VSe2", "space_group": "P-3m1", "property": "core-level shift in X-ray photoemission", "of": {"line": "Se 3d", "reference": "2H-NbSe₂, in space group 194"}, "method": {"name": "r²SCAN without spin–orbit coupling, with a core electron lifted to the Fermi level on one atom in a supercell of 54 atoms, and the valence electrons relaxed (ΔSCF). Our own script subtracts the reference crystal's result", "program": "VASP 6.6.1", "known_error": "Our only tests on magnets were ten lines of Fe, Co, Ni, NiO, Co₃Sn₂S₂, CuBi₂O₄ and VN (to which r²SCAN gives moments), of which divalent Cu's lay 1.5 eV below the measured one, and the others from 0.7 below to 0.4 above, while in ionic oxides without moments most lines were about 1 eV too high."}, "notes": ["A positive shift is a higher binding energy than the reference's. The initial-state part is from the level's depth in the ground state, and the screening part is positive where the hole is screened less well than in the reference. Satellites, vibrations and surfaces are left out.", "The level's depth is from the crystal's own cell, and the screening part from two runs of the supercell with the same settings, with the hole and without. There the hole's atom is a species of its own, and the others may have softer PAW files.", "The reference was calculated at its measured structure.", "The remaining notes are on the crystal's structure and ground state.", "Without a U, r²SCAN+rVV10 can turn an insulating sulfide or selenide with moments into a metal, as r²SCAN did GaV₄S₈ in our tests, though most such metals had no gap in HSE06 either.", "r²SCAN+rVV10 can give a metal moments that are too large, or that the real one lacks, and can choose the wrong order."], "caution": "The crystal's structure or ground state is in some doubt; see the notes after the results.", "values": {"binding_energy_from_the_fermi_level_eV": 53.27, "binding_energy_shift_eV": 0.17, "initial_state_part_eV": 0.36, "screening_part_eV": -0.19, "counted_from": "the Fermi level", "reference_counted_from": "the Fermi level"}, "structure": {"cell": {"a": 3.407, "c": 6.127}, "sites": [["V", "1a", 0, 0, 0], ["Se", "2d", "1/3", "2/3", 0.2498]], "relaxed_in": "r²SCAN+rVV10", "starting_structure": "a calculated one from the Materials Project"}, "ground_state": {"method": "r²SCAN+rVV10", "program": "our DFT code", "energy_above_hull_meV_per_atom": 11, "magnetic_order": "ferromagnetic", "kind_of_order_is_decided_in_this_method": false}, "notes_on_the_results": {"notes": ["The spins were started in the crystal's ferromagnetic order. The reference, 2H-NbSe₂, is calculated with no moments allowed, so any shift includes what the moments themselves do.", "The remaining notes are on the crystal's structure and ground state.", "Another structure of this formula, one built by analogy with a form of TaSe₂, in space group R3m, lies 5 meV per atom below the crystal.", "The magnetic order is undecided, since the lowest states are too close to rank with confidence."]}, "run_times": {"this_property": ["VASP, r²SCAN ground state with its core levels, 2 runs: 56 s (6 atoms, 784 k-points) and 3.8 min (3 atoms, 3,993 k-points, spin-polarised) on 16 vCPUs (AMD EPYC).", "VASP, r²SCAN ΔSCF core-level binding energy from a ground state and a core-hole run, 2 runs (54 atoms): 11 min (3×3×3 k-mesh) and 30 min (18 k-points, spin-polarised) on 16 vCPUs (AMD EPYC).", "Together these used 12 vCPU-hours.", "Its runs, timed or not, include those on its reference."]}}